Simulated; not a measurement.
{"formula": "LaIrAl", "space_group": "Pbcm", "property": "Mössbauer parameters", "of": {"nucleus": "193Ir"}, "method": {"name": "r²SCAN", "program": "dft", "known_error": "These runs use's own PAW data, which differ from the ground state's."}, "notes": ["Spin–orbit coupling is left out, which can move the gradients at and beside Ir. In our tests it moved some heavy elements' by next to nothing, and Bi's in Bi₂Se₃ by over half."], "structure": {"cell": {"a": 5.873, "b": 7.734, "c": 5.689}, "sites": [["La", "4d", 0.1462, 0.0911, 0.25], ["Ir", "4d", 0.3454, 0.4771, 0.25], ["Al", "4c", 0.5859, 0.25, 0]], "relaxed_in": "r²SCAN", "starting_structure": "a calculated one from the Open Quantum Materials Database"}, "values": {"sites": {"Ir": {"isomer_shift_mm_per_s": 1.43, "quadrupole_splitting_mm_per_s": 4.33, "Vzz_1e21_V_per_m2": 26.8, "asymmetry": 0.55, "Vzz_axis": "at 73° to its shortest bond (to Al)"}}}, "ground_state": {"method": "r²SCAN", "program": "dft", "energy_above_hull_meV_per_atom": 0, "magnetic_order": "none"}, "notes_on_the_results": {"notes": ["The parameters are for atoms at rest. Velocities are for the γ ray of 73 keV. The splitting has the sign of eQVzz, for the ground level's tabulated quadrupole moment Q of +751 mb (Stone, IAEA, INDC(NDS)-0833, 2021).", "By Löwdin's projections in the DFT code, Ir's d orbitals hold 8.13 electrons, and dxy + dx²−y² − (dxz + dyz)/2 − dz² is −0.09, with z along the axis of Vzz. These counts move charge from anions to cations, so they compare only between sites with like neighbours, and to about 0.03 electron. A positive imbalance makes Vzz more positive, but uneven p orbitals, which aren't counted, often outweigh it.", "The isomer shift is against Ir metal, from the density at the nucleus by a straight line that is fitted to the measured shifts of 7 sites. So few sites make the known error itself unsure, and five of them are complex ions, which we calculated in salts of our own choice."]}, "run_times": {"this_property": ["r²SCAN single point with electric field gradients (12 atoms, 756 k-points): 82 s on 4 vCPUs (Intel Xeon).", "r²SCAN single point with electric field gradients on a coarser k-mesh as a check (12 atoms, 350 k-points): 65 s on 4 vCPUs (Intel Xeon).", "r²SCAN single point (12 atoms, 350 k-points): 18 s on 16 vCPUs (Intel Xeon).", "Together these used 15 vCPU-minutes."]}}